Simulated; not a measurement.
{"material": "amorphous Hf₀.₉Si₀.₁O₂ on Si", "family": "amorphous insulators on silicon, germanium and other cubic channels", "design": {"channel": "Si", "host": "Hf", "guest": "Si", "share": 0.1, "nitrogen": 0}, "what": "one periodic stack of amorphous Hf₀.₉Si₀.₁O₂ and Si(001), with two interfaces", "formula": "Hf34O92Si92", "method": "A stack is periodic, with two abrupt interfaces on Si(001), and has no native oxide, interlayer, hydrogen or fixed charge. The insulator has just enough extra anions to take the electrons of the faces' cut bonds. The insulator was melted and quenched between the faces by the learned potential PET-MAD, with every mass set to 25 u, under restraints that keep the channel whole, its back bonds free of anions, the anions apart and the film unpolarised. Then r²SCAN relaxed it for up to about eight steps at one k-point, with the channel's inner planes held, and lined up the two sides by the potentials at their atoms. The insulator's edges are medians over 6 cells of the glass alone, which PET-MAD quenched and r²SCAN relaxed. They are from PBE0 with 1/ε∞ of exact exchange, in one snapshot of PET-MAD's zero-point and 300 K vibrations. The channel's edges are HSE06's at r²SCAN's lattice, with the valence edge raised as spin–orbit coupling raises r²SCAN's. The code is our DFT code, but for the channel's lattice and spin–orbit shift and the glass's ε∞, which are VASP's.", "check_against_measurements": {"summary": "This method failed its check, against internal photoemission from one group on 12 channels and photoemission from seven groups on silicon. Between channels, a change in the insulator's conduction edge over the channel's valence edge was 0.68 eV off (root mean square), where 0.5 was allowed and predicting no change gives 0.70. A change of insulator was 0.69 eV off for electrons, against 0.64, and 0.87 for holes, against 0.92. Without silica, both were about twice as far off as predicting no change. Against internal photoemission, the conduction edges of insulators other than silica lay 0.5 eV too low on silicon, on average, and 0.5 eV too high on germanium. Barriers for holes were 0.7 eV too high on average, and Al₂O₃'s and HfO₂'s on silicon 0.9 to 2.3 eV too high. Nine of the alloy channels weren't compared, SiGe among them. The channel's gap, which the barrier for electrons subtracts, is unchecked, as are the density, the permittivity and the bonds.", "properties": {}}, "caveats": ["The potential feels no long-range field, and it sets where the ions near the interface end up, and so the interface's dipole. Melting eight pairs again in r²SCAN moved their mean barriers by up to 0.7 eV, and the standard errors leave that out.", "A stack has a gap if r²SCAN gives it over 0.3 eV at its one k-point. The others are averaged in, and the mean is unsound if they are the majority.", "By our own rule, a cell is partly crystallised if its cations' strongest Bragg peak is over half a perfect crystal's. Glassy ones have 0.15 to 0.4 of it, and some lie between.", "The hybrid's gaps of these glasses can miss those of real films by about 2 eV either way. Silica's is 9.9 eV against a measured 8.9 (Afanas'ev and Stesmans, 2000)."], "against_photoemission": "In this design's mean, the insulator's conduction edge over the channel's valence edge is within 0.1 eV of one group's measured value, and the barrier for holes is 0.54 eV above one group's measured value.", "this_stack": {"electron_barrier_ev": 1.088, "hole_barrier_ev": 4.275, "r2scan_gap_at_one_k_point_ev": 1.091}, "mean_of_all_stacks": {"electron_barrier_ev": 1.473, "hole_barrier_ev": 3.889, "percent_with_a_gap": 100.0}, "partly_crystallised": false, "strongest_bragg_peak_of_the_cations": 0.216, "mean_atom_of_the_channel_faces": {"bonds_to_insulator_anions": 2.0, "bonds_to_insulator_cations": 0.0, "bonds_along_the_face": 0.0, "share_with_under_four_bonds": 0.0}, "largest_force_left_ev_angstrom": 0.087, "quench_ps": 13.8, "structure_from_learned_potential": {"lattice_angstrom": [[10.88, 0.0, 0.0], [0.0, 10.88, 0.0], [0.0, 0.0, 31.079]], "sites_fractional": [["Si", 0.9967, 0.9817, 0.4414], ["Si", 0.2825, 0.2661, 0.4407], ["Si", 0.023, 0.5206, 0.439], ["Si", 0.223, 0.7335, 0.4329], ["Si", 0.5254, 0.9987, 0.4423], ["Si", 0.7211, 0.2186, 0.445], ["Si", 0.4624, 0.4945, 0.4395], ["Si", 0.7752, 0.7864, 0.4464], ["Si", 0.1283, 0.3696, 0.3972], ["Si", 0.3847, 0.1194, 0.3975], ["Si", 0.1243, 0.8807, 0.3917], ["Si", 0.3664, 0.6241, 0.3899], ["Si", 0.6201, 0.3758, 0.4016], ["Si", 0.8754, 0.1253, 0.3992], ["Si", 0.6331, 0.8716, 0.3947], ["Si", 0.8677, 0.6258, 0.4005], ["Si", 0.9985, 0.2488, 0.3529], ["Si", 0.2548, 0.004, 0.3509], ["Si", 0.9945, 0.7479, 0.3518], ["Si", 0.2441, 0.4946, 0.349], ["Si", 0.5032, 0.2507, 0.3525], ["Si", 0.7536, 0.0019, 0.3513], ["Si", 0.5019, 0.7502, 0.3508], ["Si", 0.7469, 0.4985, 0.3545], ["Si", 0.125, 0.125, 0.3063], ["Si", 0.375, 0.375, 0.3063], ["Si", 0.125, 0.625, 0.3063], ["Si", 0.375, 0.875, 0.3063], ["Si", 0.625, 0.125, 0.3063], ["Si", 0.875, 0.375, 0.3063], ["Si", 0.625, 0.625, 0.3063], ["Si", 0.875, 0.875, 0.3063], ["Si", 0.0, 0.0, 0.2625], ["Si", 0.25, 0.25, 0.2625], ["Si", 0.0, 0.5, 0.2625], ["Si", 0.25, 0.75, 0.2625], ["Si", 0.5, 0.0, 0.2625], ["Si", 0.75, 0.25, 0.2625], ["Si", 0.5, 0.5, 0.2625], ["Si", 0.75, 0.75, 0.2625], ["Si", 0.125, 0.375, 0.2188], ["Si", 0.375, 0.125, 0.2188], ["Si", 0.125, 0.875, 0.2188], ["Si", 0.375, 0.625, 0.2188], ["Si", 0.625, 0.375, 0.2188], ["Si", 0.875, 0.125, 0.2188], ["Si", 0.625, 0.875, 0.2188], ["Si", 0.875, 0.625, 0.2188], ["Si", 0.0, 0.25, 0.175], ["Si", 0.25, 0.0, 0.175], ["Si", 0.0, 0.75, 0.175], ["Si", 0.25, 0.5, 0.175], ["Si", 0.5, 0.25, 0.175], ["Si", 0.75, 0.0, 0.175], ["Si", 0.5, 0.75, 0.175], ["Si", 0.75, 0.5, 0.175], ["Si", 0.125, 0.125, 0.1313], ["Si", 0.375, 0.375, 0.1313], ["Si", 0.125, 0.625, 0.1313], ["Si", 0.375, 0.875, 0.1313], ["Si", 0.625, 0.125, 0.1313], ["Si", 0.875, 0.375, 0.1313], ["Si", 0.625, 0.625, 0.1313], ["Si", 0.875, 0.875, 0.1313], ["Si", 0.0002, 0.0016, 0.0877], ["Si", 0.2468, 0.2513, 0.0885], ["Si", 0.998, 0.5059, 0.088], ["Si", 0.2489, 0.7471, 0.0864], ["Si", 0.4953, 0.0057, 0.087], ["Si", 0.744, 0.2518, 0.0875], ["Si", 0.5007, 0.5003, 0.0853], ["Si", 0.7415, 0.7555, 0.0887], ["Si", 0.1297, 0.3834, 0.046], ["Si", 0.3595, 0.1225, 0.0433], ["Si", 0.1185, 0.8709, 0.0438], ["Si", 0.3732, 0.6234, 0.0406], ["Si", 0.6206, 0.3701, 0.0401], ["Si", 0.8716, 0.1274, 0.0458], ["Si", 0.6205, 0.8815, 0.0437], ["Si", 0.8616, 0.627, 0.0468], ["Si", 0.9826, 0.2765, 0.0081], ["Si", 0.256, 0.9743, 0.998], ["Si", 0.9647, 0.7686, 0.0045], ["Si", 0.2695, 0.4756, 0.9963], ["Si", 0.4677, 0.2598, 0.9999], ["Si", 0.7691, 0.9843, 0.0013], ["Si", 0.4764, 0.7772, 0.0011], ["Si", 0.7715, 0.4813, 0.0003], ["O", 0.1205, 0.0016, 0.8628], ["O", 0.8027, 0.0267, 0.544], ["O", 0.7399, 0.2694, 0.5891], ["O", 0.5669, 0.7355, 0.5525], ["O", 0.4577, 0.7312, 0.7293], ["O", 0.0543, 0.011, 0.4889], ["Hf", 0.1191, 0.6803, 0.8093], ["O", 0.2144, 0.7474, 0.7537], ["O", 0.9715, 0.7616, 0.777], ["O", 0.5377, 0.7362, 0.9559], ["Hf", 0.0704, 0.8243, 0.7155], ["O", 0.86, 0.1099, 0.6675], ["O", 0.7244, 0.8312, 0.607], ["O", 0.9231, 0.4011, 0.5647], ["O", 0.8279, 0.9585, 0.8241], ["O", 0.0403, 0.2139, 0.9657], ["O", 0.2721, 0.7853, 0.4785], ["O", 0.2462, 0.348, 0.8176], ["O", 0.2664, 0.776, 0.8335], ["Hf", 0.8712, 0.6008, 0.747], ["O", 0.9136, 0.8549, 0.6698], ["O", 0.7103, 0.7478, 0.8746], ["O", 0.242, 0.1869, 0.4821], ["O", 0.444, 0.47, 0.5609], ["Hf", 0.0815, 0.1166, 0.9148], ["O", 0.7528, 0.662, 0.7937], ["O", 0.4645, 0.9362, 0.8939], ["Hf", 0.7979, 0.4293, 0.8999], ["O", 0.3721, 0.3691, 0.9853], ["Hf", 0.1127, 0.6386, 0.9154], ["O", 0.1875, 0.546, 0.8587], ["Hf", 0.5913, 0.5929, 0.819], ["O", 0.4505, 0.736, 0.6464], ["O", 0.4732, 0.5999, 0.8752], ["Hf", 0.8308, 0.2746, 0.712], ["O", 0.7814, 0.1799, 0.7648], ["O", 0.0188, 0.6384, 0.706], ["O", 0.2361, 0.4796, 0.7205], ["O", 0.4438, 0.4772, 0.8024], ["O", 0.8897, 0.3882, 0.9953], ["Hf", 0.5069, 0.6099, 0.5927], ["O", 0.0219, 0.5248, 0.7946], ["O", 0.8714, 0.8793, 0.9896], ["O", 0.024, 0.145, 0.5861], ["O", 0.5139, 0.7667, 0.8184], ["O", 0.8954, 0.8744, 0.4477], ["Hf", 0.307, 0.3767, 0.5863], ["O", 0.6968, 0.3406, 0.6718], ["Hf", 0.8358, 0.1396, 0.823], ["Hf", 0.8052, 0.4174, 0.6149], ["Hf", 0.4012, 0.0832, 0.5966], ["O", 0.3429, 0.7107, 0.5679], ["O", 0.1517, 0.9976, 0.7392], ["Hf", 0.3109, 0.0869, 0.7102], ["O", 0.474, 0.4682, 0.7208], ["O", 0.2569, 0.1942, 0.761], ["Si", 0.0322, 0.0872, 0.7472], ["O", 0.21, 0.1264, 0.6601], ["Hf", 0.8088, 0.7096, 0.642], ["O", 0.7249, 0.0392, 0.9544], ["Hf", 0.8497, 0.1976, 0.5453], ["Hf", 0.0476, 0.4036, 0.8436], ["Hf", 0.4295, 0.749, 0.5069], ["Hf", 0.5268, 0.8676, 0.6896], ["O", 0.327, 0.9936, 0.8139], ["O", 0.5032, 0.1787, 0.9574], ["O", 0.2013, 0.0079, 0.9499], ["Hf", 0.3611, 0.4553, 0.8602], ["O", 0.2866, 0.2046, 0.5648], ["Si", 0.8386, 0.9762, 0.6885], ["O", 0.3722, 0.3814, 0.4563], ["Hf", 0.0569, 0.2089, 0.6441], ["Hf", 0.289, 0.8175, 0.6177], ["Hf", 0.2756, 0.9134, 0.8804], ["O", 0.9384, 0.3619, 0.66], ["Hf", 0.1449, 0.1161, 0.5298], ["O", 0.2346, 0.7698, 0.9164], ["O", 0.1156, 0.2487, 0.873], ["O", 0.6211, 0.1085, 0.457], ["O", 0.4109, 0.9749, 0.6527], ["O", 0.9747, 0.4919, 0.8944], ["O", 0.1655, 0.4337, 0.5497], ["O", 0.3109, 0.1178, 0.8829], ["O", 0.1665, 0.365, 0.6354], ["O", 0.1237, 0.6288, 0.4463], ["O", 0.4541, 0.3147, 0.8801], ["O", 0.6958, 0.9384, 0.6967], ["Hf", 0.3384, 0.3688, 0.7564], ["O", 0.3718, 0.8812, 0.9904], ["O", 0.4229, 0.4917, 0.6423], ["O", 0.7251, 0.7923, 0.4949], ["O", 0.0257, 0.2544, 0.5151], ["O", 0.4333, 0.9617, 0.7352], ["O", 0.9903, 0.4805, 0.4884], ["O", 0.7398, 0.5231, 0.9516], ["O", 0.4392, 0.2526, 0.6236], ["O", 0.2622, 0.9643, 0.5792], ["O", 0.6752, 0.1233, 0.874], ["O", 0.1784, 0.8565, 0.6674], ["Si", 0.7684, 0.132, 0.9165], ["O", 0.6864, 0.4827, 0.8549], ["Hf", 0.3744, 0.8332, 0.7831], ["O", 0.4962, 0.9138, 0.4853], ["Hf", 0.5412, 0.7672, 0.8941], ["O", 0.7628, 0.273, 0.9307], ["O", 0.4281, 0.2388, 0.7136], ["O", 0.2224, 0.631, 0.6471], ["O", 0.7763, 0.2597, 0.491], ["O", 0.4831, 0.5976, 0.4774], ["Hf", 0.0815, 0.5219, 0.6589], ["Hf", 0.4876, 0.1423, 0.8969], ["Hf", 0.8482, 0.7865, 0.8333], ["O", 0.9372, 0.5847, 0.6246], ["O", 0.0087, 0.6985, 0.9618], ["O", 0.9021, 0.0934, 0.8974], ["O", 0.0101, 0.7308, 0.8605], ["O", 0.5394, 0.0089, 0.5692], ["O", 0.8826, 0.3129, 0.8466], ["O", 0.9289, 0.9809, 0.7335], ["Hf", 0.5156, 0.3487, 0.671], ["O", 0.685, 0.5634, 0.6158], ["O", 0.0235, 0.1318, 0.7974], ["Si", 0.0339, 0.4009, 0.5291], ["O", 0.2158, 0.5191, 0.95], ["Hf", 0.2136, 0.1416, 0.8249], ["Hf", 0.3645, 0.6004, 0.6931], ["Hf", 0.6769, 0.8975, 0.5484], ["O", 0.8378, 0.4271, 0.7439], ["O", 0.7582, 0.6627, 0.7003], ["O", 0.0194, 0.2067, 0.7167]]}, "structure_after_r2scan": {"lattice_angstrom": [[10.88, 0.0, 0.0], [0.0, 10.88, 0.0], [0.0, 0.0, 31.079]], "sites_fractional": [["Si", 0.995, 0.9753, 0.4389], ["Si", 0.2861, 0.2758, 0.4346], ["Si", 0.0271, 0.5251, 0.4367], ["Si", 0.234, 0.7297, 0.433], ["Si", 0.5254, 0.0056, 0.438], ["Si", 0.7223, 0.2218, 0.4409], ["Si", 0.474, 0.4939, 0.4346], ["Si", 0.7706, 0.7867, 0.4412], ["Si", 0.1281, 0.3745, 0.395], ["Si", 0.3835, 0.122, 0.3949], ["Si", 0.1294, 0.8766, 0.3923], ["Si", 0.3717, 0.6247, 0.3883], ["Si", 0.6257, 0.376, 0.398], ["Si", 0.8783, 0.1249, 0.3988], ["Si", 0.6327, 0.8763, 0.3918], ["Si", 0.8691, 0.6269, 0.3993], ["Si", 0.9996, 0.2492, 0.352], ["Si", 0.2535, 0.0034, 0.3502], ["Si", 0.9971, 0.7485, 0.3513], ["Si", 0.2463, 0.4972, 0.3479], ["Si", 0.5041, 0.2513, 0.3508], ["Si", 0.7563, 0.0046, 0.3499], ["Si", 0.5032, 0.752, 0.3493], ["Si", 0.7503, 0.5002, 0.3526], ["Si", 0.125, 0.125, 0.3063], ["Si", 0.375, 0.375, 0.3063], ["Si", 0.125, 0.625, 0.3063], ["Si", 0.375, 0.875, 0.3063], ["Si", 0.625, 0.125, 0.3063], ["Si", 0.875, 0.375, 0.3063], ["Si", 0.625, 0.625, 0.3063], ["Si", 0.875, 0.875, 0.3063], ["Si", 0.0, 0.0, 0.2625], ["Si", 0.25, 0.25, 0.2625], ["Si", 0.0, 0.5, 0.2625], ["Si", 0.25, 0.75, 0.2625], ["Si", 0.5, 0.0, 0.2625], ["Si", 0.75, 0.25, 0.2625], ["Si", 0.5, 0.5, 0.2625], ["Si", 0.75, 0.75, 0.2625], ["Si", 0.125, 0.375, 0.2188], ["Si", 0.375, 0.125, 0.2188], ["Si", 0.125, 0.875, 0.2188], ["Si", 0.375, 0.625, 0.2188], ["Si", 0.625, 0.375, 0.2188], ["Si", 0.875, 0.125, 0.2188], ["Si", 0.625, 0.875, 0.2188], ["Si", 0.875, 0.625, 0.2188], ["Si", 0.0, 0.25, 0.175], ["Si", 0.25, 0.0, 0.175], ["Si", 0.0, 0.75, 0.175], ["Si", 0.25, 0.5, 0.175], ["Si", 0.5, 0.25, 0.175], ["Si", 0.75, 0.0, 0.175], ["Si", 0.5, 0.75, 0.175], ["Si", 0.75, 0.5, 0.175], ["Si", 0.125, 0.125, 0.1313], ["Si", 0.375, 0.375, 0.1313], ["Si", 0.125, 0.625, 0.1313], ["Si", 0.375, 0.875, 0.1313], ["Si", 0.625, 0.125, 0.1313], ["Si", 0.875, 0.375, 0.1313], ["Si", 0.625, 0.625, 0.1313], ["Si", 0.875, 0.875, 0.1313], ["Si", 0.0018, 0.0004, 0.0869], ["Si", 0.2485, 0.249, 0.0882], ["Si", 0.9995, 0.5039, 0.0877], ["Si", 0.2504, 0.7464, 0.0861], ["Si", 0.4971, 0.004, 0.0868], ["Si", 0.746, 0.2504, 0.0869], ["Si", 0.5025, 0.499, 0.0852], ["Si", 0.7445, 0.7529, 0.0882], ["Si", 0.1305, 0.3802, 0.0456], ["Si", 0.363, 0.121, 0.0423], ["Si", 0.1221, 0.87, 0.0423], ["Si", 0.3764, 0.6229, 0.0403], ["Si", 0.6234, 0.3693, 0.0392], ["Si", 0.8738, 0.1273, 0.0441], ["Si", 0.6242, 0.8807, 0.0433], ["Si", 0.8651, 0.6253, 0.0454], ["Si", 0.9848, 0.2759, 0.0059], ["Si", 0.2637, 0.9707, 0.9971], ["Si", 0.9677, 0.7675, 0.0032], ["Si", 0.2732, 0.4724, 0.9978], ["Si", 0.4705, 0.2589, 0.9993], ["Si", 0.7724, 0.9819, 0.0003], ["Si", 0.4822, 0.7752, 0.0007], ["Si", 0.7747, 0.4791, 0.9992], ["O", 0.131, 0.9956, 0.8624], ["O", 0.8101, 0.025, 0.5337], ["O", 0.7458, 0.2631, 0.5861], ["O", 0.5816, 0.7313, 0.5534], ["O", 0.4692, 0.7193, 0.7265], ["O", 0.0644, 0.0067, 0.4847], ["Hf", 0.1314, 0.6705, 0.8113], ["O", 0.2287, 0.7299, 0.756], ["O", 0.9859, 0.7498, 0.7753], ["O", 0.547, 0.7318, 0.9557], ["Hf", 0.094, 0.8049, 0.7146], ["O", 0.8845, 0.0886, 0.6617], ["O", 0.7802, 0.8149, 0.5971], ["O", 0.9304, 0.3935, 0.5611], ["O", 0.8366, 0.9462, 0.8207], ["O", 0.043, 0.2132, 0.9629], ["O", 0.2951, 0.7684, 0.4785], ["O", 0.2581, 0.3409, 0.8152], ["O", 0.2773, 0.7687, 0.8349], ["Hf", 0.8915, 0.5889, 0.7452], ["O", 0.9437, 0.8378, 0.6667], ["O", 0.7156, 0.73, 0.8696], ["O", 0.2424, 0.2022, 0.4771], ["O", 0.4591, 0.4429, 0.5594], ["Hf", 0.0875, 0.1113, 0.9141], ["O", 0.7667, 0.6472, 0.7906], ["O", 0.4746, 0.9257, 0.8919], ["Hf", 0.8051, 0.4229, 0.9009], ["O", 0.3751, 0.3677, 0.9833], ["Hf", 0.117, 0.6311, 0.9166], ["O", 0.1978, 0.5369, 0.8588], ["Hf", 0.6059, 0.5855, 0.8191], ["O", 0.4621, 0.7349, 0.6427], ["O", 0.4839, 0.5914, 0.8743], ["Hf", 0.8481, 0.2576, 0.7096], ["O", 0.7935, 0.17, 0.7628], ["O", 0.0423, 0.6226, 0.7049], ["O", 0.2465, 0.4628, 0.7155], ["O", 0.4556, 0.472, 0.8007], ["O", 0.8931, 0.3869, 0.9898], ["Hf", 0.5241, 0.5889, 0.5874], ["O", 0.0355, 0.515, 0.7938], ["O", 0.8756, 0.8788, 0.9872], ["O", 0.0342, 0.1421, 0.5795], ["O", 0.525, 0.7573, 0.816], ["O", 0.8907, 0.8731, 0.4503], ["Hf", 0.3166, 0.3474, 0.5803], ["O", 0.7101, 0.3226, 0.6705], ["Hf", 0.8463, 0.1286, 0.8214], ["Hf", 0.8211, 0.4032, 0.6131], ["Hf", 0.4189, 0.0625, 0.5968], ["O", 0.3643, 0.6783, 0.5628], ["O", 0.1654, 0.9827, 0.7364], ["Hf", 0.3275, 0.0733, 0.7081], ["O", 0.4833, 0.4548, 0.7195], ["O", 0.271, 0.1815, 0.7597], ["Si", 0.0448, 0.0703, 0.7451], ["O", 0.2205, 0.1012, 0.6573], ["Hf", 0.8359, 0.6909, 0.6381], ["O", 0.7272, 0.0309, 0.9518], ["Hf", 0.8484, 0.1964, 0.539], ["Hf", 0.0553, 0.3948, 0.8434], ["Hf", 0.4625, 0.747, 0.5013], ["Hf", 0.5386, 0.8616, 0.6889], ["O", 0.3344, 0.9832, 0.8128], ["O", 0.5068, 0.1804, 0.9556], ["O", 0.2108, 0.0044, 0.948], ["Hf", 0.373, 0.4464, 0.858], ["O", 0.3027, 0.1741, 0.5598], ["Si", 0.8614, 0.956, 0.684], ["O", 0.3782, 0.3864, 0.4516], ["Hf", 0.0687, 0.1846, 0.6396], ["Hf", 0.2976, 0.7721, 0.6124], ["Hf", 0.284, 0.9072, 0.8819], ["O", 0.9556, 0.3381, 0.6558], ["Hf", 0.1463, 0.1259, 0.5216], ["O", 0.2387, 0.7625, 0.9165], ["O", 0.1269, 0.2409, 0.8715], ["O", 0.6203, 0.1152, 0.4529], ["O", 0.4505, 0.9976, 0.6584], ["O", 0.981, 0.4844, 0.8932], ["O", 0.1739, 0.4015, 0.5429], ["O", 0.3251, 0.1116, 0.8806], ["O", 0.183, 0.3406, 0.6306], ["O", 0.1278, 0.6314, 0.4458], ["O", 0.4687, 0.3049, 0.8751], ["O", 0.7173, 0.9153, 0.6893], ["Hf", 0.3489, 0.3569, 0.7546], ["O", 0.3793, 0.8788, 0.9868], ["O", 0.4607, 0.4924, 0.6421], ["O", 0.7029, 0.7853, 0.4882], ["O", 0.0162, 0.2505, 0.5061], ["O", 0.4462, 0.949, 0.7365], ["O", 0.994, 0.4834, 0.4863], ["O", 0.7399, 0.5194, 0.9498], ["O", 0.4453, 0.2445, 0.621], ["O", 0.2945, 0.9314, 0.5846], ["O", 0.6855, 0.1131, 0.8707], ["O", 0.2226, 0.8178, 0.6716], ["Si", 0.7756, 0.1217, 0.9141], ["O", 0.6985, 0.4694, 0.8534], ["Hf", 0.3839, 0.8229, 0.7833], ["O", 0.4927, 0.9225, 0.4807], ["Hf", 0.551, 0.7572, 0.8942], ["O", 0.7685, 0.2629, 0.9276], ["O", 0.4369, 0.2296, 0.7111], ["O", 0.2378, 0.5964, 0.6409], ["O", 0.7702, 0.2671, 0.4879], ["O", 0.5081, 0.5914, 0.4733], ["Hf", 0.1019, 0.4914, 0.6609], ["Hf", 0.4992, 0.1356, 0.896], ["Hf", 0.8584, 0.7749, 0.8302], ["O", 0.962, 0.5637, 0.6249], ["O", 0.0076, 0.6988, 0.9593], ["O", 0.9098, 0.0835, 0.8951], ["O", 0.0166, 0.7233, 0.8596], ["O", 0.5623, 0.9916, 0.571], ["O", 0.8946, 0.3016, 0.8436], ["O", 0.9405, 0.9666, 0.7308], ["Hf", 0.5284, 0.3354, 0.6686], ["O", 0.7089, 0.5546, 0.6115], ["O", 0.0348, 0.1148, 0.7952], ["Si", 0.0362, 0.3927, 0.5239], ["O", 0.2144, 0.5152, 0.952], ["Hf", 0.2248, 0.1318, 0.8238], ["Hf", 0.3812, 0.589, 0.6909], ["Hf", 0.6985, 0.887, 0.5463], ["O", 0.8713, 0.4134, 0.7371], ["O", 0.7842, 0.6473, 0.6971], ["O", 0.0338, 0.1894, 0.7143]]}, "definitions": "The barrier for holes is the channel's valence edge less the insulator's, and that for electrons is the insulator's conduction edge less the channel's. By our own rule, the glass's valence edge passes over one filled level for every 20 anions, which in oxides usually puts it 0.2 to 0.7 eV under the highest, and with nitrogen can put it further. Its conduction edge passes over up to as many empty levels that are spread over fewer than ten atoms.", "run_times": ["r²SCAN and HSE06 on the channel's crystal in our DFT code (8 atoms): 26 s on 16 vCPUs (Intel Xeon).", "melt, quench and vibrations of the glass with PET-MAD, 6 runs (99 atoms): 1,576 to 2,757 s each on 4 vCPUs (AMD EPYC).", "r²SCAN relaxation of the glass in our DFT code, 6 runs (99 atoms): 158 to 299 s each on 16 vCPUs (AMD EPYC, Intel Xeon).", "levels of the glass in our DFT code, once with HSE06 and twice with dielectric-dependent PBE0, 6 runs (99 atoms): 419 to 753 s each on 16 vCPUs (AMD EPYC, Intel Xeon).", "melt and quench of the insulator on the channel with PET-MAD, 10 runs (218 atoms): 436 to 1,356 s each on 16 vCPUs (AMD EPYC, Intel Xeon).", "r²SCAN relaxation of the stack in our DFT code, 10 runs (218 atoms): 200 to 692 s each on 16 vCPUs (AMD EPYC, Intel Xeon)."]}